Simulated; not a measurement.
{"molecule": "AsO(OH)", "what": "The cross section and rate for the ionisation of hydroxooxoarsenic by electrons, with its polarisability, in the gas", "formula": "HAsO2", "ligands": {"OH": "hydroxo"}, "about": "Each species is calculated as one molecule in vacuum, in its lowest form found. Molecules are chosen to fill series, and some have never been made.", "series": ["The ions of MO(OH), in the gas", "The ions of As(O)X, in the gas", "The ions of AsOₙ(OH), in the gas", "The ions of AsO(OH)ₙ, in the gas"], "method": {"structure": "The lowest form found of the neutral, a singlet, from starts that the learned potential OrbMol-v2 proposed. It was relaxed in ωB97X-D3(BJ), in PySCF.", "cross_section": "The binary-encounter-Bethe (BEB) model of Kim and Rudd (Phys. Rev. A 50, 3954), a formula with no fitted constant, on the binding and kinetic energies of Hartree–Fock orbitals from PySCF 2.15.1. Those are in def2-TZVP. The level with the largest share (83%) of the orbital that ωB97X-D3(BJ)'s ion lacks is moved to ωB97M-V's vertical ionisation energy, as is any that lies above that, and the others keep Hartree–Fock's energies, which are often too deep. The rates depend strongly on those levels, so they're rougher than the peak. It's the total over all the ions that a collision gives, but leaves out excitation followed by autoionisation. Orbitals of like energies are listed together. Atoms beyond Ne have that basis uncontracted, and SBKJC core potentials, after Huo and Kim (Chem. Phys. Lett. 319, 576). Ionisation from those cores is left out.", "on_G₀W₀'s_levels": "The same sum, on ωB97X-D3(BJ)'s orbitals in that basis, with their binding energies from PySCF's G₀W₀ (density-fitted, by analytic continuation), and with no level moved. Each estimates a band of the photoelectron spectrum, without spin–orbit coupling, though beyond about 20 eV a real band often breaks up into satellites. Levels that DFT puts deeper than 40 eV only keep DFT's energies, and are marked so. A level's make-up is Löwdin's, in the free atoms' orbitals.", "dipole_and_polarisability": "ωB97M-V without its VV10 term, in PySCF, with all electrons in x2c-TZVPPall and diffuse functions. The polarisability is the electronic part alone, from the dipole in small static fields."}, "checks_against_measurements": ["On 13 measured peak cross sections of main-group molecules (etchants, CO2 and halides of Si, Ga, Ge and Sn), BEB on Hartree–Fock's levels is off by a mean of 1.54 Å² (20.6%), and it misses the limits that were set beforehand (20% in values, 50% in their differences, and 85% of those with the right sign). Its mean signed error is -9.8%, and its largest is 3.71 Å². Its differences between related molecules are 38% off, and 10 of the 11 that are clearly not zero have the right sign. On those 13, BEB on G₀W₀'s levels is off by 22.7%, and misses the limits too. On 7 more (alcohols, oxides of nitrogen and C2H2), which are too few to judge, the two are off by 12.5% and 20.6%, or 16.1% and 19.5% with a rough value for SiMe4.", "The rates, and the cross sections away from the peak, aren't checked.", "On 240 measured photoelectron bands up to 20 eV, of 50 small closed-shell molecules with no metal (matched in order), G₀W₀ is off by a mean of 0.24 eV (1.6%) and at most 1.0 eV, which passes the limit of 3% that was set beforehand. On 58 measured first bands of closed shells, many with heavy atoms, G₀W₀ is off by a mean of 0.15 eV (1.3%) and at most 0.5 eV, which passes the limit of 3% that was set beforehand. Radicals' aren't checked.", "On 16 measured polarisabilities (of hydrides, halides, three metallocenes and OsO4), ωB97M-V is off by a mean of 0.31 Å³ (3.6%), which passes the limit of 6% that was set beforehand, as do its trends. It had no case like this one, so this counts as unchecked."], "vertical_ionisation_energy_eV": {"ωB97M-V": 10.78, "PBE0-D3(BJ)": 10.68, "r²SCAN-D4": 10.65, "B2GP-PLYP-D3(BJ)": 10.99, "CCSD(T)": 10.93}, "Hartree–Fock_orbitals_[binding_eV,kinetic_eV,electrons]": [[11.9, 46.2, 2, "moved to the ionisation energy"], [12.7, 51.6, 2], [13.5, 53.2, 2], [15.2, 51.1, 2], [15.9, 50.4, 2], [18.1, 53.5, 2], [21.7, 37.3, 2], [34.8, 71.6, 2], [37.4, 68.0, 2], [559.8, 794.6, 4]], "BEB_cross_section_Å²": {"12 eV": 0.107, "15 eV": 0.577, "20 eV": 1.79, "30 eV": 3.76, "50 eV": 5.57, "70 eV": 6.13, "100 eV": 6.18, "200 eV": 5.16, "500 eV": 3.15, "1000 eV": 1.94}, "its_peak": {"eV": 86, "Å²": 6.22}, "BEB_rate_coefficient_for_Maxwellian_electrons_m³_per_s": {"kT = 2 eV": {"value": 8.6e-17, "with_the_methods'_highest_and_lowest_ionisation_energies": [7.9e-17, 9e-17]}, "kT = 3 eV": {"value": 8.4e-16, "with_the_methods'_highest_and_lowest_ionisation_energies": [8e-16, 8.7e-16]}, "kT = 5 eV": {"value": 6.3e-15, "with_the_methods'_highest_and_lowest_ionisation_energies": [6.1e-15, 6.4e-15]}, "kT = 10 eV": {"value": 3.7e-14, "with_the_methods'_highest_and_lowest_ionisation_energies": [3.6e-14, 3.7e-14]}}, "on_G₀W₀'s_levels": {"G₀W₀_levels_[binding_eV,kinetic_eV,electrons,make-up]": [[10.9, 56.2, 2, "79% O 2p"], [11.8, 57.1, 2, "92% O 2p"], [12.4, 51.2, 2, "67% O 2p"], [13.8, 46.7, 2, "76% O 2p, 23% As 4p"], [14.3, 49.2, 2, "74% O 2p"], [16.4, 54.3, 2, "64% O 2p"], [20.0, 37.6, 2, "44% O 2p, 35% As 4s"], [29.5, 71.8, 2, "75% O 2s"], [32.1, 66.9, 2, "69% O 2s"], [523.3, 793.9, 4, "100% O 1s", "DFT's"]], "BEB_cross_section_Å²": {"12 eV": 0.0891, "15 eV": 0.753, "20 eV": 2.18, "30 eV": 4.34, "50 eV": 6.31, "70 eV": 6.88, "100 eV": 6.88, "200 eV": 5.7, "500 eV": 3.46, "1000 eV": 2.12}, "its_peak": {"eV": 84, "Å²": 6.95}, "BEB_rate_coefficient_for_Maxwellian_electrons_m³_per_s": {"kT = 2 eV": 1e-16, "kT = 3 eV": 1e-15, "kT = 5 eV": 7.6e-15, "kT = 10 eV": 4.3e-14}, "agreement": "Its first level, at 10.95 eV, is 2% above ωB97M-V's vertical ionisation energy. Its peak is 12% above that on Hartree–Fock's levels, and its rate at kT = 3 eV is 22% above theirs."}, "in_ωB97M-V": {"dipole_moment_D": 1.84, "mean_polarisability_Å³": 5.23}, "atoms_in_ωB97X-D3(BJ)_Å": "As 0.000 0.000 0.000; O 1.183 -0.655 -0.870; O 0.063 1.727 -0.346; H 0.777 1.917 -0.971", "run_times": ["ωB97X-D3(BJ) relaxations of a neutral species, with its vibrations, and its single points in four functionals and with spin–orbit coupling, and its ions at that structure, its Hartree–Fock orbitals and its dipole in small fields, in PySCF (4 atoms): 207 s on 4 vCPUs (AMD EPYC).", "ωB97X-D3(BJ) single points of a neutral and its cation, with the neutral's Hartree–Fock orbitals and G0W0 levels, in PySCF (4 atoms): 28 s on 4 vCPUs (AMD EPYC)."]}